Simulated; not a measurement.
{"formula": "BeBr2", "space_group": "Ibam", "property": "relaxed structure and ground state", "method": {"name": "BLYP", "program": "dft", "in_general": "The crystal is relaxed with density functional theory in a plane-wave PAW code, using BLYP, a GGA functional, with spin. DFT starts from a learned potential's guess (PET-MAD or PET-OMat) where that lies near the starting structure, and from the starting structure too where the guess goes far. A few collinear magnetic orders are tried wherever a moment survives, and the relaxation keeps the starting symmetry unless such an order lowers it. All this is at 0 K, for perfectly ordered crystals, without zero-point energy, spin–orbit coupling, a Hubbard U or long-range dispersion forces."}, "caution": "Some of these results are doubtful; see the notes after them.", "structure": {"cell": {"a": 10.345, "b": 18.818, "c": 5.705}, "sites": [["Be", "4a", 0, 0, 0.25], ["Br", "8j", 0.1164, 0.064, 0]], "relaxed_in": "BLYP", "starting_structure": "a measured one from the Crystallography Open Database", "before_relaxation": {"space_group": "Ibam", "cell": {"a": 5.569, "b": 10.405, "c": 5.543}, "sites": [["Be", "4a", 0, 0, 0.25], ["Br", "8j", 0.2142, 0.115, 0]]}}, "values": {"volume_Å3_per_atom": 92.55, "density_g_per_cm3": 1.01, "formation_energy_eV_per_atom": -1.159, "band_gap_eV": 5.51, "least_direct_gap_eV": 5.51, "magnetic_order": "none"}, "measured": ["The calculation began from the structure of COD 1526850 (Zhurnal Neorganicheskoi Khimii 45, 1619, 2000)."], "notes_on_the_results": {"notes": ["Relaxed BeBr₂: space group Ibam, 6 atoms in the primitive cell, 92.55 Å³ per atom, 1.01 g/cm³", "Neighbours: Be has 4 Br at 2.22 Å [BeBr₄ tetrahedron, angles 100 to 114°]. Br has 2 Be at 2.22 Å (80° apart). The shortest Be–Be distance is 2.85 Å.", "The strongest bonds, judged by their lengths, form chains.", "DFT ends in this structure from a learned potential's guess, which lay near the starting structure.", "Formation energy: −1.159 eV per atom, from hcp Be (space group P6_3/mmc) and solid Br₂ (space group Cmce).", "Magnetism: no moments survive from a start with parallel spins.", "Band gap (BLYP): 5.51 eV, direct, at Γ. The valence bands are as high at the zone-boundary point k = (0, 1, 0), to within 0.01 eV. Here k is in the reciprocal axes of the conventional cell."], "on_the_method": {"caveats": ["Its layers, chains or molecules are all but unbound in this functional, so its volume probably depends on where the relaxation stopped."]}}, "run_times": {"this_calculation": ["BLYP single point (6 atoms, 72 k-points, spin-polarised): 4 s on 4 vCPUs (AMD EPYC).", "BLYP relaxation, 3 runs (6 atoms): from 5 s (16 k-points, 2 steps) to 36 s (72 k-points, 29 steps) on 4 vCPUs (AMD EPYC), summing to 49 s.", "BLYP single point with band energies, 2 runs (6 atoms, 16 k-points): 6 s (bands at 13 k-points) and 9 s (bands at 46 k-points) on 4 vCPUs (AMD EPYC).", "Together these used 4.5 vCPU-minutes."]}}